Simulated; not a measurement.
{"formula": "Sc3Zr4TaN8", "space_group": "R-3m", "property": "Bader charges", "method": {"name": "r²SCAN, with Bader's analysis of the density", "program": "our DFT code", "known_error": "In our tests on over 100 crystals, our DFT code's and VASP's mean charges of an element differed by 0.01 e in the median, and by about 0.3 e at most, in perchlorates, where our DFT code's match a calculation with all the electrons."}, "notes": ["A Bader charge is not an oxidation state: in a salt it's usually smaller, and in an alloy it also counts how the atoms share the space.", "Our own script averages the atoms' charges, and gives any maximum of the density on a bond between two like atoms of a non-metal or metalloid to those atoms.", "Electrons between the atoms, as in an electride, count as an atom's unless the density has a maximum there.", "The values leave out spin–orbit coupling."], "structure": {"cell": {"a": 6.392, "c": 15.66}, "sites": [["Sc", "9d", 0.5, 0, 0.5], ["Zr", "3a", 0, 0, 0], ["Zr", "9e", 0.5, 0, 0], ["Ta", "3b", 0, 0, 0.5], ["N", "6c", 0, 0, 0.2495], ["N", "18h", 0.1647, 0.8353, 0.5804]], "relaxed_in": "r²SCAN", "starting_structure": "a calculated one from the Alexandria database"}, "values": {"mean_charges_e": {"Sc": 1.79, "Zr": 2.01, "Ta": 2.11, "N": -1.94}, "mean_basin_volumes_Å3": {"Sc": 8.7, "Zr": 11.3, "Ta": 11.4, "N": 12.7}}, "ground_state": {"method": "r²SCAN", "program": "our DFT code", "energy_above_hull_meV_per_atom": 52, "magnetic_order": "none"}, "run_times": {"this_property": ["Our DFT code, r²SCAN single point with Bader charges (16 atoms, 11×11×11 k-mesh): 14 s on 16 vCPUs (AMD EPYC)."]}}